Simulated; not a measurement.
{"formula": "Ni3Sn2V(PO4)6", "space_group": "R3", "property": "Mössbauer parameters", "of": {"nucleus": "119Sn"}, "method": {"name": "r²SCAN", "program": "dft", "known_error": "In our tests its isomer shifts missed 27 measured ones by 0.12 mm/s on average, and its splittings were typically a quarter off, and too large for tin(II)."}, "notes": ["The parameters are for atoms at rest. Velocities are for the γ ray of 23.87 keV. They are calculated without the U, on the structure and in the magnetic order that r²SCAN+U gave. The splitting has the sign of eQVzz, for the excited level's tabulated quadrupole moment Q of −132 mb (Stone, IAEA, INDC(NDS)-0833, 2021). A site's number counts its element's sites in the structure's order.", "The hyperfine field rests on the calculated magnetic order, leaves out its orbital and dipolar parts, and isn't given as a value. At Sb in Pd₂MnSb it was 15% too large (Phys. Rev. C 13, OSTI 7362589).", "The isomer shift is against CaSnO₃ or SnO₂, from the density at the nucleus by a straight line that is fitted to the measured shifts of 27 sites. How well it ranks similar crystals hasn't been tested.", "Spin–orbit coupling is left out, which can move the gradients at and beside Sn. In our tests it moved some heavy elements' by next to nothing, and Bi's in Bi₂Se₃ by over half.", "The gradients are those of the magnetic state, whose order, uneven filling of the orbitals or slight distortion can give a site a gradient or an asymmetry that the structure's symmetry forbids.", "The remaining notes are on the crystal's structure and ground state.", "In our tests on oxides, the gap in r²SCAN with a U missed measured ones by 0.5 eV on average, and was about as often too wide as too narrow.", "r²SCAN+U can choose the wrong magnetic order, or give one to a crystal that really has none."], "caution": "The crystal's structure or ground state is in some doubt; see the notes after the results.", "values": {"sites": {"Sn1": {"isomer_shift_mm_per_s": -0.07, "quadrupole_splitting_mm_per_s": 0.4, "Vzz_1e21_V_per_m2": -4.87, "asymmetry": 0, "Vzz_axis": "along c", "contact_hyperfine_field_T": null}, "Sn2": {"isomer_shift_mm_per_s": 0.12, "quadrupole_splitting_mm_per_s": 0.67, "Vzz_1e21_V_per_m2": -8.04, "asymmetry": 0, "Vzz_axis": "along c", "contact_hyperfine_field_T": null}}, "mean_isomer_shift_mm_per_s": 0.02}, "structure": {"cell": {"a": 8.607, "c": 20.21}, "sites": [["Ni", "3a", 0, 0, 0], ["Ni", "3a", 0, 0, 0.2052], ["Ni", "3a", 0, 0, 0.4983], ["Sn", "3a", 0, 0, 0.3544], ["Sn", "3a", 0, 0, 0.8533], ["V", "3a", 0, 0, 0.7033], ["P", "9b", -0.0011, 0.7035, 0.1017], ["P", "9b", 0.0378, 0.3696, 0.2672], ["O", "9b", -0.0042, 0.7891, 0.1654], ["O", "9b", 0.0043, 0.8357, 0.7756], ["O", "9b", 0.0144, 0.1977, 0.6626], ["O", "9b", 0.0136, 0.1817, 0.2835], ["O", "9b", 0.1339, 0.6793, 0.7058], ["O", "9b", 0.1374, 0.4539, 0.2058], ["O", "9b", 0.1606, 0.6687, 0.092], ["O", "9b", 0.1636, 0.4888, 0.5918]], "relaxed_in": "r²SCAN+U (U = 2.4 eV on Ni and 1 eV on V)", "starting_structure": "a calculated one from the Materials Project"}, "ground_state": {"method": "r²SCAN+U", "program": "dft", "energy_above_hull_meV_per_atom": 107, "magnetic_order": "ferrimagnetic"}, "notes_on_the_results": {"notes": ["At Sn1 the calculation gives a contact hyperfine field of +0.9 T, counted as positive along the crystal's net spin moment.", "At Sn2 the calculation gives a contact hyperfine field of +15.5 T, counted as positive along the crystal's net spin moment.", "By Löwdin's projections, Sn1's valence shell holds 0.80 s and 1.37 p electrons, of which the p orbital along the axis of Vzz holds 0.49 electrons, and the two across it 0.44 each on average; Sn2's valence shell holds 0.84 s and 1.33 p electrons, of which the p orbital along the axis of Vzz holds 0.49 electrons, and the two across it 0.42 each on average. These counts move charge from anions to cations, so they compare only between sites with like neighbours, and to about 0.03 electron. In our tests an imbalance of under 0.2 electron followed the gradient poorly. In a few test crystals an s electron was worth about +3.6 mm/s of shift, and a p electron −0.4.", "The remaining notes are on the crystal's structure and ground state.", "The electrons with a U may settle in several states, and this is the lowest that a search found in this cell."]}, "run_times": {"this_property": ["r²SCAN single point, 3 runs (36 atoms, spin-polarised): from 27 s (3×3×3 k-mesh) to 75 s (98 k-points) on 16 vCPUs (AMD EPYC), summing to 2.7 min.", "r²SCAN single point with electric field gradients (36 atoms, 98 k-points, spin-polarised): 77 s on 16 vCPUs (AMD EPYC).", "Together these used 64 vCPU-minutes."]}}